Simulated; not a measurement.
{"formula": "AgCu2F8", "space_group": "I222", "property": "Bader charges", "method": {"name": "r²SCAN, with Bader's analysis of the density", "program": "our DFT code", "known_error": "In our tests on over 100 crystals, our DFT code's and VASP's mean charges of an element differed by 0.01 e in the median, and by about 0.3 e at most, in perchlorates, where our DFT code's match a calculation with all the electrons."}, "notes": ["A Bader charge is not an oxidation state: in a salt it's usually smaller, and in an alloy it also counts how the atoms share the space.", "Our own script averages the atoms' charges, and gives any maximum of the density on a bond between two like atoms of a non-metal or metalloid to those atoms.", "The remaining notes are on the crystal's structure and ground state.", "r²SCAN can choose the wrong magnetic order, or give one to a crystal that really has none."], "caution": "The crystal's structure or ground state is in some doubt; see the notes after the results.", "values": {"mean_charges_e": {"Ag": 1.37, "Cu": 1.6, "F": -0.57}, "mean_basin_volumes_Å3": {"Ag": 14.6, "Cu": 8.5, "F": 13.6}}, "structure": {"cell": {"a": 5.2, "b": 5.205, "c": 10.534}, "sites": [["Ag", "2a", 0, 0, 0], ["Cu", "4j", 0, 0.5, 0.2707], ["F", "8k", 0.1743, 0.3301, 0.8447], ["F", "8k", 0.1858, 0.3451, 0.6111]], "relaxed_in": "r²SCAN", "starting_structure": "a calculated one from the Alexandria database"}, "ground_state": {"method": "r²SCAN", "program": "our DFT code", "energy_above_hull_meV_per_atom": 132, "magnetic_order": "ferromagnetic", "kind_of_order_is_decided_in_this_method": false}, "notes_on_the_results": {"notes": ["The remaining notes are on the crystal's structure and ground state.", "The crystal's relaxation began in space group I422 with 11 atoms in the primitive cell, and didn't keep that symmetry.", "Another structure of this formula, one built by analogy with a form of AgAu₂F₈, in space group P2_1/c, lies 25 meV per atom below the crystal.", "The magnetic order is undecided, since the lowest states are too close to rank with confidence.", "The gap depends on the order: in r²SCAN and on the same k-points, another state, with opposed spins and no net moment, has a gap that is 0.11 eV wider.", "Without a U, the gap in r²SCAN of a compound with moments on an open d shell can be several times too narrow."]}, "run_times": {"this_property": ["Our DFT code, r²SCAN single point with Bader charges (22 atoms, 300 k-points, spin-polarised): 2.0 min on 16 vCPUs (AMD EPYC)."]}}